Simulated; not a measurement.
{"formula": "MgO", "space_group": "Fm-3m", "property": "sound speeds, the Debye temperature, and rough estimates of the thermal conductivity", "method": {"name": "Christoffel's equation for sound, starting from the crystal as relaxed in BEEF-vdW", "program": "VASP 6.6.1", "run_in": "BEEF-vdW", "by_quantity": ["Debye temperature, longitudinal speed of sound, transverse speed of sound: BEEF-vdW, from the elastic constants"], "in_general": "The elastic constants, from strained cells in the ground state's own method, give the speeds and the Debye temperature. Cahill's model gives the conductivity of a glass, and Slack's formula a rough one for the crystal, with no scattering calculated and the anharmonicity guessed from Poisson's ratio. In our test on 51 measured crystals, with r²SCAN's elastic constants, Slack's was typically off by a factor of 2.6, either way. The ground state's own program gives the stresses. Our own scripts fit the elastic constants to them, and apply the published formulas."}, "values": {"longitudinal_sound_speed_of_a_polycrystal_in_km/s": 9.43, "shear_sound_speed_of_a_polycrystal_in_km/s": 5.86, "Debye_mean_of_the_sound_speeds_in_km/s": 6.43, "highest_sound_speed_in_any_direction_in_km/s": 9.97, "lowest_sound_speed_in_any_direction_in_km/s": 5.04, "acoustic_impedance_of_a_polycrystal_in_MRayl": 32.3, "Debye_temperature_from_the_elastic_constants_in_K": 895, "least_lattice_thermal_conductivity_at_300_K_by_Cahill's_model_in_W/(m_K)": 1.68, "lattice_thermal_conductivity_at_300_K_by_Slack's_formula_in_W/(m_K)": 141.9}, "structure": {"cell": {"a": 4.275}, "sites": [["Mg", "4a", 0, 0, 0], ["O", "4b", 0.5, 0.5, 0.5]], "relaxed_in": "BEEF-vdW", "starting_structure": "a measured one from the Crystallography Open Database"}, "notes_on_the_results": {"notes": ["Sound, from the elastic constants by VASP's BEEF-vdW: in a polycrystal 9.43 km/s lengthwise and 5.86 in shear, from a bulk modulus of 148 GPa, a shear modulus of 118 GPa and a density of 3.43 g/cm³. Its acoustic impedance is 32.3 MRayl.", "The three waves' speeds in km/s are 8.77, 6.49 and 6.49 along a. Over all directions they range from 5.04 to 9.97.", "Debye temperature: 895 K, from a mean speed of 6.43 km/s, which is over the single crystal's directions and weights the slowest waves most.", "Cahill's model gives 1.68 W/(m K) at 300 K for the conductivity that its lattice would have as a glass, which is roughly the least that it could have.", "Slack's formula gives 140 W/(m K) at 300 K, for 2 atoms in the primitive cell and a Grüneisen parameter of 1.23, which is only guessed from Poisson's ratio, 0.19. No scattering of phonons was calculated."]}, "run_times": {"this_calculation": ["The learned potential PET-OMat, finite-difference Hessian to precondition DFT's relaxation, 2 runs (2 atoms): 1 s each on 4 vCPUs (AMD EPYC).", "VASP, BEEF-vdW relaxation in a fixed cell for the elastic constants, 2 runs (2 atoms, 10×10×10 k-mesh, 1 step): 19 to 20 s each on 16 vCPUs.", "Together these used 11 vCPU-minutes."]}}